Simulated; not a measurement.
{"formula": "Ac2Zr2O7", "space_group": "Fd-3m", "property": "lattice thermal conductivity", "of": {"temperature_K": 300}, "method": {"name": "the phonons' Boltzmann equation with three-phonon, four-phonon and isotope scattering, and wave-like tunnelling between branches, on forces from r²SCAN", "program": "The DFT code, phono3py 4.13 and FourPhonon 1.3, with our own scripts for the force constants", "known_error": "In our test of r²SCAN near 300 K on 44 crystals that are bonded in three dimensions, it lay typically 13% above single crystals' measured values and 50% above polycrystals', and one in ten was off by a factor of 2."}, "notes": ["The crystal is taken as perfectly ordered, and any mixing of its elements on one kind of site, as in a solid solution, would usually lower the conductivity, and greatly if their masses differ widely.", "The conductivity is a mean over directions, for the perfect lattice as it is at 0 K, whether or not that survives to this temperature.", "The force constants were fitted to the forces in 32 randomly displaced supercells, with Born charges found by perturbation theory with r²SCAN.", "The strongest bonds set the cubic forces' share, which says little of a loosely held atom.", "The carriers' medians are weighted by the heat that each mode carries, and that of the free path needn't be the product of the other two. These medians follow whichever modes still carry the heat, so more scattering can raise them.", "Branches are counted from the lowest at each wavevector.", "The phonons' mesh has 343 wavevectors, and a listed mode's share of the heat is that of all its equivalent wavevectors together. The modes nearest Γ also stand for the longer waves that the mesh misses, so their shares, and those of the lowest frequencies, depend on the mesh.", "Tunnelling between branches is in the conductivity, and is left out of the shares of the heat and of the medians.", "Ac is taken as one isotope, and the defects that radioactive decay leaves in a real crystal, which lower its conductivity, are left out.", "Wavevectors q are in the reciprocal axes of the conventional cell.", "The vibrations are calculated without spin–orbit coupling, which can shift them with such heavy atoms.", "The remaining notes are on the crystal's structure and ground state.", "The gap in r²SCAN is typically 20 to 30% too narrow, by our tests.", "With spin–orbit coupling a gap in r²SCAN is usually too narrow, so it needn't be nearer the real one than the gap without."], "structure": {"origin_choice": 2, "cell": {"a": 11.01}, "sites": [["Ac", "16c", 0, 0, 0], ["Zr", "16d", 0.5, 0.5, 0.5], ["O", "8a", 0.125, 0.125, 0.125], ["O", "48f", 0.4228, 0.125, 0.125]], "relaxed_in": "r²SCAN", "starting_structure": "a calculated one from the Alexandria database"}, "values": {"conductivity_W_per_m_K": 2.9, "isotopically_pure_conductivity_W_per_m_K": 2.9, "conductivity_in_100_nm_grains_W_per_m_K": 2.2, "frequency_below_which_heat_is_carried_in_100_nm_grains_cm-1": {"50%": 75, "90%": 276}, "percent_of_heat_by_the_lowest_three_branches_in_100_nm_grains": 36, "lattice_thermal_diffusivity_mm2_per_s": 1.3, "isochoric_heat_capacity_MJ_per_m3_K": 2.24, "heat_carriers": {"median_free_path_nm": 26, "median_speed_km_per_s": 2.7, "median_lifetime_ps": 7.4, "percent_of_heat_capacity_that_carries_half_the_heat": 0.64}, "frequency_below_which_heat_is_carried_cm-1": {"50%": 53, "90%": 231}, "percent_of_heat_by_frequency_cm-1": {"0 to 50": 49, "50 to 100": 20, "100 to 150": 11, "150 to 200": 9, "200 to 250": 3, "250 to 300": 3, "300 to 350": 3, "over 350": 3}, "percent_of_heat_by_branch": {"1": 23, "2": 19, "3": 8, "4": 3, "5": 1, "6": 5, "7 to 66": 40}, "modes_that_carry_the_most_heat": [{"branch": 1, "at": "q = (1/7, 1/7, 1/7)", "equivalent_wavevectors": 8, "frequency_cm-1": 24, "speed_km_per_s": 2.9, "lifetime_ps": 55, "percent_of_heat": 10.4}, {"branch": 2, "at": "q = (1/7, 1/7, 1/7)", "equivalent_wavevectors": 8, "frequency_cm-1": 24, "speed_km_per_s": 2.9, "lifetime_ps": 55, "percent_of_heat": 10.4}, {"branch": 3, "at": "q = (1/7, 1/7, 1/7)", "equivalent_wavevectors": 8, "frequency_cm-1": 45, "speed_km_per_s": 5.6, "lifetime_ps": 8.3, "percent_of_heat": 5.7}, {"branch": 1, "at": "q = (2/7, 2/7, 0)", "equivalent_wavevectors": 12, "frequency_cm-1": 35, "speed_km_per_s": 2.3, "lifetime_ps": 40, "percent_of_heat": 5.4}, {"branch": 7, "at": "q = (3/7, 1/7, 1/7)", "equivalent_wavevectors": 24, "frequency_cm-1": 76, "speed_km_per_s": 3.7, "lifetime_ps": 7.2, "percent_of_heat": 4.6}, {"branch": 6, "at": "q = (2/7, 2/7, 0)", "equivalent_wavevectors": 12, "frequency_cm-1": 68, "speed_km_per_s": 4.4, "lifetime_ps": 9.1, "percent_of_heat": 4.6}, {"branch": 1, "at": "q = (3/7, 1/7, 1/7)", "equivalent_wavevectors": 24, "frequency_cm-1": 43, "speed_km_per_s": 2.3, "lifetime_ps": 12, "percent_of_heat": 3.1}, {"branch": 2, "at": "q = (2/7, 2/7, 0)", "equivalent_wavevectors": 12, "frequency_cm-1": 40, "speed_km_per_s": 2.8, "lifetime_ps": 14, "percent_of_heat": 2.8}], "heat_capacity_weighted_anharmonic_linewidth_percent_of_frequency": 3.3, "cubic_forces_at_classical_thermal_displacements_percent_of_harmonic": 14, "four_phonon_percent_of_heat_carrying_phonons_scattering": 13, "tunnelling_percent_of_conductivity": 19}, "ground_state": {"method": "r²SCAN", "program": "dft", "energy_above_hull_meV_per_atom": 0, "magnetic_order": "none"}, "notes_on_the_results": {"notes": ["The conductivity would be 17% higher without four-phonon scattering, and unchanged in the relaxation-time approximation.", "Our own correction for the longest sound waves, which phono3py's mesh samples poorly, gives 14% of the conductivity.", "The grains' walls are taken to scatter every phonon. The conductivity in grains includes 0.55 W/(m K) of tunnelling, which was calculated again with the walls' scattering added to the modes' widths.", "Tunnelling isn't calculated again for the mean values without four-phonon scattering and with one isotope of each element, but is held at 0.55 W/(m K).", "By the fitted force constants, the lowest optical mode at Γ is 45 cm⁻¹, with 99% of its kinetic energy on Ac; and the lowest mode of the waves that double the cell, at L, is 47 cm⁻¹, moving the atoms mostly across the wavevector, with 100% of its kinetic energy on Ac. A mode can be low because its atoms are heavy, so these shares needn't show which atom is held most loosely.", "A separate calculation of its harmonic spectrum, by frozen waves, found no imaginary mode at its own wavevectors."]}, "run_times": {"this_property": ["Drawing of randomly displaced supercells: 1 s on 4 vCPUs (Intel Xeon).", "r²SCAN single point, 30 runs: from 11 s (66 atoms, 4 k-points) to 3.3 min (110 atoms, 2×2×2 k-mesh) on 16 vCPUs, summing to 26 min.", "r²SCAN single point, 6 runs (88 atoms, 2 k-points): 2.2 to 2.4 min each on 4 vCPUs (Intel Xeon), summing to 14 min.", "r²SCAN DFPT permittivity and Born charges with their ground state (22 atoms, 3×3×3 k-mesh, 4×4×4 k-mesh for the field's response in a reduced basis): 60 s on 16 vCPUs (AMD EPYC).", "phono3py and FourPhonon, phonon Boltzmann transport with three-phonon scattering and randomly sampled four-phonon processes, after a fit of force constants to given forces (22 atoms, 343 three-phonon q-points): 43 s on 16 vCPUs (AMD EPYC).", "Together these used 8.3 vCPU-hours."]}}